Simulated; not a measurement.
{"material": "LaZn on GaN(0001)", "family": "contacts to nitride semiconductors", "design": {"semiconductor": "GaN", "face": "(0001)", "contact": "LaZn"}, "name": "LaZn on GaN(0001)", "semiconductor": "GaN", "semiconductor_face": "(0001)", "contact": "LaZn", "contact_structure": "relaxed from COD 9008827", "contact_space_group": "Pm-3m", "spin": "none, so any magnetic order is left out", "terminating_element": null, "segregated_element": null, "method": "Periodic cells of alternating semiconductor and contact, each with two interfaces and its own orientation of the contact, which takes the strain. The learned potential PET-MAD chose each cell's endings and arrangement. Our DFT code then relaxed all but the semiconductor's middle in r²SCAN (PAW, 480 eV). A barrier joins r²SCAN's Fermi level to the bulk's HSE06 band edges through the electrostatic potential in that middle, with spin–orbit coupling in the valence edge. It is the named face's, and the interface energy is the mean of that face's and the opposite one's. The interface energy is against the bulk semiconductor and the strained contact, whose strain energy is the learned potential's, at the chemical potentials given, which are in the middle of any range that is left free, and against the pure element for any added atoms. That with no reservoir has each cell at the potentials that favour it least, of those that the two crystals allow. A relaxation has settled once its forces are under 0.12 eV/Å and the next step promises under 0.03 eV, or once they are under 0.35 eV/Å and two steps have gained under 0.03 eV.", "check_against_measurements": {"summary": "This method failed its comparison with measurements on such contacts. Against published electron barriers of 13 contacts on GaN and AlN, it was 1.16 eV off (root mean square), though studies of n-type and p-type layers differ by more than that among themselves. Within one study, the difference between two contacts was 1.00 eV off, which is worse than the 0.42 eV of predicting none. AlGaN₂, BN, most compounds and interface energies are unchecked. That comparison came before the search was made to favour stoichiometric faces, and a rerun of most of its cases was still worse than predicting none. The calculated gaps of GaN and AlN are 3.15 and 5.61 eV, against a measured 3.43 (Liu et al., MRS Proceedings) and 6.02 (Physical Review B 82, 075208, 2010). So these values are this method's, and aren't known to be a real contact's.", "properties": {}}, "notes": ["on this polar face the barrier is rough, as the potential's slope in the semiconductor's middle is followed in a straight line to the face", "every interface is clean and at 0 K; the search lets the outer 3 to 4 Å of each crystal mix, which for a reactive metal can take up most or all of the contact, as that may be only 11 Å thick", "the search is short and can miss the lowest arrangement, and the barriers have no image lowering or band bending", "the k-mesh is shifted to leave out the zone's centre, so states at a band's very edge aren't sampled; a negative barrier means that the Fermi level lies in the band, and its size is rough", "VASP supplied the band edges' small steps from the k-mesh to the true extrema, and the spin–orbit shift", "in choosing the cells, any more or less N than a stoichiometric face has was priced at whichever end of the semiconductor's range of chemical potentials favours it least", "the search could add or remove outer atoms, so the element that meets the contact needn't be the one that usually ends this face"], "caution": "Some of these results are doubtful; see the notes after them.", "electron_barrier_eV": 0.87, "hole_barrier_eV": 2.28, "hse06_band_gap_eV": 3.15, "interface_energy_J_per_m2": 0.22, "interface_energy_with_no_reservoir_J_per_m2": 0.73, "values_are": "means over the cells", "cells_without_a_result": 0, "barrier_standard_error_eV": 0.19, "barrier_standard_error_is": "from the 0.27 eV by which such a contact's cells usually scatter", "chemical_potentials_against_the_elements_eV": {"Ga": -0.65, "N": -0.65, "La": -0.34, "Zn": -0.34}, "cells": [{"contact_face": "(100)", "contact_strains_percent": [4.1, 0.1], "area_angstrom2": 44.0, "formula": "Ga41La15N43Zn12", "electron_barrier_eV": 0.8, "hole_barrier_eV": 2.36, "interface_energy_J_per_m2": 0.37, "rough_electron_barrier_at_the_opposite_face_eV": 0.5, "depth_of_the_deepest_atom_whose_bonding_differs_from_the_bulks_angstrom": 5.1, "k_mesh": [6, 4, 1], "largest_force_eV_per_angstrom": 0.067, "relaxation_settled": true, "thickest_mixed_layer_angstrom": 2.6, "contact_atoms": 27, "contact_atoms_over_3.6_angstrom_from_the_semiconductors": 17, "structure_from_the_learned_potential": {"lattice_angstrom": [[0.0, 5.523, 0.0], [-7.971, -2.761, 0.0], [-1.115, -1.93, 39.065]], "species": ["Zn", "Zn", "Zn", "La", "La", "La", "N", "N", "N", "N", "N", "Ga", "Ga", "Ga", "Ga", "Ga", "N", "N", "N", "N", "N", "Ga", "Ga", "Ga", "Ga", "Ga", "N", "N", "N", "N", "N", "Ga", "Ga", "Ga", "Ga", "Ga", "N", "N", "N", "N", "N", "Ga", "Ga", "Ga", "Ga", "Ga", "N", "N", "N", "N", "N", "Ga", "Ga", "Ga", "Ga", "Ga", "N", "N", "N", "N", "N", "Ga", "Ga", "Ga", "Ga", "Ga", "N", "N", "N", "N", "N", "Ga", "Ga", "Ga", "Ga", "Ga", "Ga", "N", "Ga", "Ga", "N", "N", "N", "N", "Ga", "Ga", "La", "N", "N", "N", "La", "La", "Ga", "Zn", "Zn", "Zn", "La", "La", "La", "Zn", "Zn", "Zn", "La", "La", "La", "Zn", "Zn", "Zn", "La", "La", "La"], "cartesian_positions_angstrom": [[-2.106, 3.866, -14.668], [-7.342, -1.682, -14.701], [-4.768, 1.286, -14.623], [-4.734, -1.535, -12.784], [-7.499, 1.104, -12.675], [-1.979, 1.097, -12.639], [-0.024, 5.47, -10.843], [-1.564, 2.707, -10.83], [-3.212, 0.002, -10.802], [-6.342, 0.007, -10.798], [-4.781, 2.836, -10.679], [-1.625, 4.545, -10.095], [-7.925, -0.974, -10.092], [-3.224, 1.868, -10.018], [-6.338, 1.873, -10.017], [-4.78, -0.839, -9.932], [-1.598, 4.594, -8.149], [-7.96, -0.929, -8.148], [-3.185, 1.842, -8.102], [-6.376, 1.843, -8.101], [-4.78, -0.902, -8.041], [-1.579, 2.761, -7.472], [-0.01, -0.001, -7.47], [-4.78, 2.762, -7.434], [-3.164, 0.003, -7.437], [-6.394, 0.004, -7.436], [-6.381, 0.002, -5.506], [-3.18, 0.002, -5.506], [-4.782, 2.759, -5.504], [-0.003, 0.001, -5.528], [-1.588, 2.761, -5.529], [-0.002, 1.839, -4.861], [-4.78, -0.918, -4.861], [-6.381, 1.844, -4.86], [-1.589, 4.599, -4.861], [-3.182, 1.844, -4.861], [0.0, 1.841, -2.917], [-4.783, -0.92, -2.917], [-6.377, 1.841, -2.917], [-1.594, 4.602, -2.917], [-3.188, 1.841, -2.917], [-6.377, 0.0, -2.277], [-3.188, 0.0, -2.277], [-4.783, 2.761, -2.277], [0.0, 0.0, -2.277], [-1.594, 2.761, -2.277], [-6.377, 0.0, -0.32], [-3.188, 0.0, -0.32], [-4.783, 2.761, -0.32], [0.0, 0.0, -0.32], [-1.594, 2.761, -0.32], [0.0, 1.841, 0.32], [-4.783, -0.92, 0.32], [-6.377, 1.841, 0.32], [-1.594, 4.602, 0.32], [-3.188, 1.841, 0.32], [0.0, 1.841, 2.277], [-4.783, -0.92, 2.277], [-6.377, 1.841, 2.277], [-1.594, 4.602, 2.277], [-3.188, 1.841, 2.277], [-6.377, 0.0, 2.917], [-3.188, 0.0, 2.917], [-4.783, 2.761, 2.917], [0.0, 0.0, 2.917], [-1.594, 2.761, 2.917], [-6.412, -0.002, 4.894], [-3.192, -0.04, 5.014], [-4.754, 2.782, 4.822], [0.028, -0.004, 4.894], [-1.629, 2.782, 4.823], [-0.051, 1.846, 5.597], [-4.883, -0.953, 5.527], [-6.334, 1.847, 5.596], [-1.502, 4.57, 5.526], [-3.191, 1.864, 5.48], [-3.192, -0.195, 7.623], [-3.192, 1.696, 7.502], [-5.175, 2.322, 7.686], [-1.211, 2.324, 7.689], [-1.517, 4.365, 7.715], [-4.868, -1.157, 7.717], [-0.065, 1.516, 9.058], [-6.324, 1.515, 9.053], [-6.23, -0.463, 9.039], [-0.156, 5.061, 9.042], [-3.19, -1.331, 10.535], [-5.587, -0.833, 10.911], [-0.788, 4.683, 10.918], [-3.19, 1.901, 11.409], [-5.772, 1.69, 11.34], [-0.609, 1.692, 11.348], [-3.195, 0.672, 13.046], [-5.472, -0.95, 13.114], [-0.906, 4.568, 13.116], [-3.196, 3.056, 13.288], [-5.882, 1.927, 15.093], [-3.182, -0.739, 15.577], [-0.509, 1.915, 15.101], [-5.926, -0.78, 17.128], [-3.188, 2.025, 17.206], [-0.451, -0.853, 17.125], [-5.812, 1.988, 18.862], [-3.197, -0.788, 19.142], [-0.58, 1.929, 18.87], [-5.916, -0.722, 20.742], [-3.175, 1.97, 20.792], [-0.484, -0.853, 20.763], [-5.828, 2.019, 22.504], [-3.216, -0.802, 22.635], [-0.546, 1.935, 22.552]]}, "structure_relaxed_in_r2scan": {"lattice_angstrom": [[0.0, 5.523, 0.0], [-7.971, -2.761, 0.0], [-1.107, -1.942, 39.061]], "species": ["Zn", "Zn", "Zn", "La", "La", "La", "N", "N", "N", "N", "N", "Ga", "Ga", "Ga", "Ga", "Ga", "N", "N", "N", "N", "N", "Ga", "Ga", "Ga", "Ga", "Ga", "N", "N", "N", "N", "N", "Ga", "Ga", "Ga", "Ga", "Ga", "N", "N", "N", "N", "N", "Ga", "Ga", "Ga", "Ga", "Ga", "N", "N", "N", "N", "N", "Ga", "Ga", "Ga", "Ga", "Ga", "N", "N", "N", "N", "N", "Ga", "Ga", "Ga", "Ga", "Ga", "N", "N", "N", "N", "N", "Ga", "Ga", "Ga", "Ga", "Ga", "Ga", "N", "Ga", "Ga", "N", "N", "N", "N", "Ga", "Ga", "La", "N", "N", "N", "La", "La", "Ga", "Zn", "Zn", "Zn", "La", "La", "La", "Zn", "Zn", "Zn", "La", "La", "La", "Zn", "Zn", "Zn", "La", "La", "La"], "cartesian_positions_angstrom": [[-2.096, 3.916, -14.715], [-7.381, -1.687, -14.702], [-4.755, 1.256, -14.656], [-4.744, -1.563, -12.838], [-7.475, 1.116, -12.723], [-2.02, 1.116, -12.714], [-0.02, 5.465, -10.797], [-1.575, 2.702, -10.792], [-3.204, 0.012, -10.768], [-6.358, 0.017, -10.759], [-4.784, 2.842, -10.673], [-1.621, 4.55, -10.105], [-7.94, -0.971, -10.102], [-3.223, 1.868, -10.032], [-6.344, 1.874, -10.026], [-4.782, -0.84, -9.959], [-1.602, 4.591, -8.127], [-7.963, -0.932, -8.126], [-3.189, 1.843, -8.09], [-6.377, 1.845, -8.086], [-4.782, -0.904, -8.042], [-1.582, 2.758, -7.478], [-0.013, -0.004, -7.476], [-4.782, 2.764, -7.445], [-3.17, 0.003, -7.449], [-6.394, 0.003, -7.448], [-6.382, 0.001, -5.501], [-3.183, 0.001, -5.501], [-4.782, 2.761, -5.499], [-0.003, -0.001, -5.518], [-1.591, 2.761, -5.519], [-0.004, 1.838, -4.869], [-4.783, -0.917, -4.869], [-6.381, 1.843, -4.869], [-1.591, 4.599, -4.869], [-3.184, 1.843, -4.869], [0.0, 1.841, -2.917], [-4.783, -0.92, -2.917], [-6.377, 1.841, -2.917], [-1.594, 4.602, -2.917], [-3.188, 1.841, -2.917], [-6.377, 0.0, -2.277], [-3.188, 0.0, -2.277], [-4.783, 2.761, -2.277], [0.0, 0.0, -2.277], [-1.594, 2.761, -2.277], [-6.377, 0.0, -0.32], [-3.188, 0.0, -0.32], [-4.783, 2.761, -0.32], [0.0, 0.0, -0.32], [-1.594, 2.761, -0.32], [0.0, 1.841, 0.32], [-4.783, -0.92, 0.32], [-6.377, 1.841, 0.32], [-1.594, 4.602, 0.32], [-3.188, 1.841, 0.32], [0.0, 1.841, 2.277], [-4.783, -0.92, 2.277], [-6.377, 1.841, 2.277], [-1.594, 4.602, 2.277], [-3.188, 1.841, 2.277], [-6.377, 0.0, 2.917], [-3.188, 0.0, 2.917], [-4.783, 2.761, 2.917], [0.0, 0.0, 2.917], [-1.594, 2.761, 2.917], [-6.41, -0.005, 4.886], [-3.188, -0.042, 5.018], [-4.75, 2.78, 4.812], [0.034, -0.005, 4.886], [-1.627, 2.781, 4.812], [-0.049, 1.842, 5.6], [-4.893, -0.967, 5.537], [-6.327, 1.842, 5.601], [-1.483, 4.556, 5.535], [-3.188, 1.871, 5.48], [-3.188, -0.182, 7.547], [-3.188, 1.703, 7.489], [-5.183, 2.31, 7.704], [-1.191, 2.312, 7.7], [-1.52, 4.363, 7.694], [-4.856, -1.159, 7.692], [-0.076, 1.512, 9.074], [-6.298, 1.505, 9.079], [-6.222, -0.476, 9.052], [-0.151, 5.052, 9.047], [-3.184, -1.435, 10.339], [-5.619, -1.031, 10.87], [-0.756, 4.552, 10.877], [-3.184, 1.983, 11.338], [-5.851, 1.842, 11.367], [-0.541, 1.802, 11.363], [-3.198, 0.694, 12.892], [-5.393, -0.883, 12.994], [-0.99, 4.614, 13.001], [-3.18, 3.078, 13.222], [-5.834, 1.956, 15.027], [-3.196, -0.671, 15.432], [-0.536, 1.961, 15.013], [-5.906, -0.717, 17.119], [-3.188, 2.075, 17.191], [-0.481, -0.894, 17.107], [-5.831, 2.023, 18.878], [-3.19, -0.746, 18.981], [-0.562, 1.917, 18.883], [-5.886, -0.716, 20.74], [-3.18, 2.019, 20.783], [-0.521, -0.879, 20.768], [-5.839, 2.03, 22.559], [-3.216, -0.761, 22.629], [-0.521, 1.924, 22.604]]}}, {"contact_face": "(111)", "contact_strains_percent": [4.1, 4.1], "area_angstrom2": 26.4, "formula": "Ga25La7N27Zn5", "electron_barrier_eV": 0.94, "hole_barrier_eV": 2.21, "interface_energy_J_per_m2": 0.07, "rough_electron_barrier_at_the_opposite_face_eV": 1.46, "k_mesh": [6, 6, 1], "largest_force_eV_per_angstrom": 0.12, "relaxation_settled": true, "thickest_mixed_layer_angstrom": 2.3, "contact_atoms": 12, "contact_atoms_over_3.6_angstrom_from_the_semiconductors": 3, "structure_from_the_learned_potential": {"lattice_angstrom": [[0.0, 5.523, 0.0], [-4.783, -2.761, 0.0], [1.356, -0.615, 35.622]], "species": ["Zn", "La", "N", "Zn", "La", "N", "N", "N", "Ga", "Ga", "Ga", "N", "N", "N", "Ga", "Ga", "Ga", "N", "N", "N", "Ga", "Ga", "Ga", "N", "N", "N", "Ga", "Ga", "Ga", "N", "N", "N", "Ga", "Ga", "Ga", "N", "N", "N", "Ga", "Ga", "Ga", "N", "N", "N", "Ga", "Ga", "Ga", "Ga", "N", "Ga", "N", "N", "Ga", "La", "N", "Ga", "La", "N", "Zn", "La", "Zn", "La", "Zn", "La"], "cartesian_positions_angstrom": [[-3.021, 3.357, -15.717], [-1.457, 0.742, -14.802], [-4.116, -0.777, -14.643], [-0.038, 3.694, -13.871], [-3.243, -1.85, -12.404], [-3.191, -0.048, -10.753], [-1.629, 2.778, -10.743], [-4.738, -2.729, -10.713], [-1.533, 4.632, -10.056], [-3.181, 1.77, -10.042], [-0.061, 1.883, -10.029], [-1.586, 4.606, -8.102], [-3.185, 1.83, -8.094], [-0.004, 1.849, -8.087], [-4.777, 2.764, -7.465], [-1.598, 2.767, -7.459], [-3.183, -0.005, -7.458], [-3.187, -0.001, -5.506], [0.002, -0.0, -5.51], [-1.594, 2.763, -5.506], [0.001, 1.841, -4.871], [-1.592, -0.919, -4.87], [-3.187, 1.841, -4.87], [0.0, 1.841, -2.917], [-1.594, -0.92, -2.917], [-3.188, 1.841, -2.917], [-3.188, 0.0, -2.277], [0.0, 0.0, -2.277], [-1.594, 2.761, -2.277], [-3.188, 0.0, -0.32], [0.0, 0.0, -0.32], [-1.594, 2.761, -0.32], [0.0, 1.841, 0.32], [-1.594, -0.92, 0.32], [-3.188, 1.841, 0.32], [0.0, 1.841, 2.277], [-1.594, -0.92, 2.277], [-3.188, 1.841, 2.277], [-3.188, 0.0, 2.917], [0.0, 0.0, 2.917], [-1.594, 2.761, 2.917], [-3.22, -0.004, 4.899], [0.054, 0.027, 4.836], [-1.621, 2.736, 4.905], [-0.026, 1.848, 5.561], [-1.595, -0.921, 5.465], [-3.201, 1.811, 5.582], [-0.613, 5.215, 7.496], [-5.004, -1.064, 7.59], [-1.812, 2.518, 8.498], [-3.446, 1.704, 7.66], [-1.802, 4.496, 8.937], [-3.52, -0.139, 8.529], [-4.526, 2.491, 10.3], [-4.232, 0.074, 10.364], [-1.269, 2.362, 11.056], [-2.951, -0.376, 12.232], [-0.575, 0.755, 12.312], [-1.493, 2.45, 13.562], [-4.779, 2.567, 14.389], [-3.249, -0.128, 15.566], [-1.587, 2.542, 16.687], [-4.764, 2.509, 17.67], [-3.21, -0.168, 18.813]]}, "structure_relaxed_in_r2scan": {"lattice_angstrom": [[0.0, 5.523, 0.0], [-4.783, -2.761, 0.0], [1.348, -0.658, 35.633]], "species": ["Zn", "La", "N", "Zn", "La", "N", "N", "N", "Ga", "Ga", "Ga", "N", "N", "N", "Ga", "Ga", "Ga", "N", "N", "N", "Ga", "Ga", "Ga", "N", "N", "N", "Ga", "Ga", "Ga", "N", "N", "N", "Ga", "Ga", "Ga", "N", "N", "N", "Ga", "Ga", "Ga", "N", "N", "N", "Ga", "Ga", "Ga", "Ga", "N", "Ga", "N", "N", "Ga", "La", "N", "Ga", "La", "N", "Zn", "La", "Zn", "La", "Zn", "La"], "cartesian_positions_angstrom": [[-3.003, 3.343, -15.686], [-1.388, 0.714, -14.844], [-4.147, -0.786, -14.693], [-0.092, 3.644, -13.845], [-3.244, -1.852, -12.391], [-3.191, -0.038, -10.751], [-1.63, 2.78, -10.738], [-4.74, -2.728, -10.708], [-1.535, 4.634, -10.061], [-3.182, 1.772, -10.041], [-0.061, 1.887, -10.034], [-1.588, 4.609, -8.099], [-3.185, 1.833, -8.089], [-0.005, 1.851, -8.084], [-4.778, 2.765, -7.466], [-1.598, 2.769, -7.46], [-3.184, -0.003, -7.458], [-3.187, -0.0, -5.504], [0.002, 0.002, -5.509], [-1.595, 2.764, -5.505], [-0.0, 1.842, -4.872], [-1.592, -0.918, -4.87], [-3.188, 1.842, -4.872], [0.0, 1.841, -2.917], [-1.594, -0.92, -2.917], [-3.188, 1.841, -2.917], [-3.188, 0.0, -2.277], [0.0, 0.0, -2.277], [-1.594, 2.761, -2.277], [-3.188, 0.0, -0.32], [0.0, 0.0, -0.32], [-1.594, 2.761, -0.32], [0.0, 1.841, 0.32], [-1.594, -0.92, 0.32], [-3.188, 1.841, 0.32], [0.0, 1.841, 2.277], [-1.594, -0.92, 2.277], [-3.188, 1.841, 2.277], [-3.188, 0.0, 2.917], [0.0, 0.0, 2.917], [-1.594, 2.761, 2.917], [-3.228, -0.01, 4.896], [0.046, 0.02, 4.83], [-1.625, 2.725, 4.9], [-0.032, 1.834, 5.562], [-1.606, -0.932, 5.462], [-3.212, 1.805, 5.579], [-0.631, 5.19, 7.493], [-4.995, -1.086, 7.6], [-1.796, 2.52, 8.479], [-3.452, 1.714, 7.65], [-1.784, 4.505, 8.989], [-3.505, -0.122, 8.521], [-4.504, 2.561, 10.234], [-4.212, 0.143, 10.358], [-1.252, 2.427, 11.033], [-2.897, -0.287, 12.174], [-0.535, 0.823, 12.312], [-1.426, 2.485, 13.556], [-4.735, 2.624, 14.332], [-3.231, -0.074, 15.571], [-1.548, 2.559, 16.684], [-4.69, 2.491, 17.623], [-3.124, -0.168, 18.828]]}}], "notes_on_the_results": {"notes": ["in all of its cells the two crystals have mixed, so the interface isn't abrupt: the barrier there is that of the mixed layer found, and not of the contact's own crystal and face, and the interface energy includes the heat of that reaction, as far as this thin cell and short search let it go", "the search could add or remove atoms at the chemical potentials given, as if from a reservoir, and the interface energy includes what that gained; had the two crystals been their only source, with pure elements left over, the same cells would give 0.73 J/m², or less if those elements reacted in turn"]}, "run_times": ["structure search with the learned potential PET-MAD, 2 runs (64 to 111 atoms): 208 to 567 s each on 16 vCPUs (AMD EPYC, Intel Xeon).", "r²SCAN relaxation in our DFT code, 2 runs (64 to 111 atoms): 98 to 454 s each on 16 vCPUs (Intel Xeon).", "r²SCAN single point in our DFT code (111 atoms): 755 s on 16 vCPUs (Intel Xeon).", "r²SCAN single point in our DFT code (64 atoms): 172 s on 16 vCPUs (AMD EPYC)."]}